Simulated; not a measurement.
{"material": "amorphous SiO₂/largely crystalline HfO₂ with an oxide layer of 50% Yb and 50% Zr, at 3.6×10¹⁴ cations/cm²", "family": "thinner and thicker dipole layers between amorphous silica and largely crystalline hafnia", "design": {"dopant": "Zr", "codopant": "Yb", "share": 50, "cations": 4}, "added_cations_1e14_per_cm2": {"Yb": 1.81, "Zr": 1.81}, "method": "Learned potentials made this structure. NEP89 quenched the two films, and PET-MAD relaxed them, and then, with every mass set to 25 u, melted the middle of the stack at 5000 K, held it at 3200 K for 4.5 ps, cooled it to 1400 K in 9 ps and then to 100 K, and relaxed it. r²SCAN in VASP at 420 eV (PAW, Γ point, dipole correction) then relaxed it for up to 12 steps, towards 0.12 eV/Å. Atoms tagged 0 stayed where the potentials put them, and those tagged 2 moved as one body. A threshold shift is the vacuum step of a blank, which is the same stack with a layer of HfO₂, less this stack's. The learned potential is poor for open 4f shells, so it melted Lu in place of Yb, and only the DFT relaxation tells the two apart. There Yb is trivalent, with its 4f electrons held in the core, so their levels are left out of the gap. Our DFT code has no PAW file of Eu, Gd or Yb with 4f in the core, so VASP calculated these cells. The undoped ones are our DFT code's. The blank's layer has as many cations as this one. What HSE06 adds to the blank is taken from a blank with eight. No cell was tested for whether bonds still join the silica to the hafnia.", "check_against_measurements": "At this dose the method failed its check. With La, Al and Y, mean shifts from the blank were 0.165 V off, where predicting no shift gives 0.166, though the three came out in the measured order. From the stack with no layer, which wasn't the check's zero, they were 0.05 V off. The measured values were interpolated or scaled from other doses, and the other elements and quantities are unchecked at this one. No measured shift was compared for Yb. No measured shift was compared for Zr.", "limits": "There is no silicon channel, gate metal or fixed charge, and the layer was put at the interface by hand. The potentials have no explicit long-range electrostatics. PET-MAD's energies favour large dipoles more than r²SCAN's do, so it probably exaggerates differences between layers. The slab's free faces can set its gap. The melt's height is fixed by an assumed volume for each oxide, which the added thickness mostly repeats.", "note": "This is one small glass. Its step scatters from glass to glass by 0.6 to 1.2 V, depending on the layer, so only the mean of many is a prediction. A state's shares are of its weight inside VASP's PAW spheres, and another division would give other shares.", "zero_of_the_shifts": "The blank only adds HfO₂ to HfO₂, which should shift nothing, yet its vacuum step lies 0.21 ± 0.05 V from that of the stack with no layer, for an unknown cause. So the zero of these shifts is unsure by about that much, and those from the blank were mostly more negative than the measured ones. This layer's mean shift is negative from the blank and positive from the stack with no layer, so the calculation doesn't show which way it moves a threshold.", "threshold_shift_of_all_cells_V": {"mean": -0.121, "standard_error": 0.069, "cells": 128, "mean_from_the_stack_with_no_layer": 0.092}, "r2SCAN": {"vacuum_step_hafnia_less_silica_eV": -2.211, "slab_gap_eV": 3.253, "highest_filled_state_shares": {"O": 0.95, "Si": 0.0, "Hf": 0.02, "Yb": 0.02, "Zr": 0.01}, "lowest_empty_state_shares": {"O": 0.24, "Si": 0.0, "Hf": 0.75, "Yb": 0.0, "Zr": 0.0}, "threshold_shift_V": 1.45, "largest_force_left_eV_per_angstrom": 0.33, "dopants": {"Yb": {"effective_coordination_number": 4.67, "oxygen_bond_angstrom": 2.135, "share_of_its_oxygens_on_Si": 0.5, "share_of_its_oxygens_on_Hf": 0.7}, "Zr": {"effective_coordination_number": 5.03, "oxygen_bond_angstrom": 2.062, "share_of_its_oxygens_on_Si": 0.55, "share_of_its_oxygens_on_Hf": 0.55}}, "Si_O_Si_bridges": 40, "oxygens_on_one_Si": 16, "O_O_bonds": 0}, "structure_from_the_learned_potentials": {"cell_angstrom": [10.5, 10.5, 28.0], "elements": "O Si O O O Si Si Si Si O O Si O O Si O O Si O O O Si O O O O O Si Si Si O O O O O Si O Si O Si O O O Si Si O O O Si Si O O Si O Si O O O O O O Si O O Si O O O O O O Si Hf O O Hf O Hf O Hf O O Hf O Hf O O O O O Hf Hf Hf O O Hf O O O Hf O Hf O Hf O O O O Hf Hf Hf Hf O Hf O O O Hf O O O O O Hf O Hf O O O O Hf O O O O Hf O O O O O Hf O O O O Yb O O Zr O O Yb Zr O", "tags": "00010110100001111010110111100011010001011100000110011110100001100101011122221121112222111111222122112222111122111222211221212211111221112122221111111111111", "positions_angstrom": [[9.705, 2.914, 5.379], [5.353, 4.503, 6.79], [2.316, 9.972, 5.904], [5.842, 3.621, 10.707], [0.91, 6.389, 7.72], [1.527, 6.974, 13.32], [2.457, 8.639, 17.914], [0.956, 6.766, 6.121], [2.496, 8.44, 11.055], [6.154, 0.969, 7.986], [7.594, 1.298, 5.817], [10.492, 2.656, 8.53], [0.578, 3.699, 7.434], [6.341, 9.233, 12.488], [4.559, 2.65, 11.116], [1.717, 7.399, 10.059], [2.283, 9.903, 10.3], [9.18, 1.547, 6.156], [5.545, 9.977, 9.996], [6.654, 5.392, 6.411], [0.582, 4.508, 11.646], [9.352, 0.154, 11.528], [1.204, 1.643, 8.908], [7.809, 0.392, 11.032], [4.884, 7.647, 14.676], [7.439, 7.243, 13.512], [8.639, 4.086, 12.152], [7.882, 5.614, 7.416], [3.874, 9.891, 6.441], [2.011, 6.292, 8.905], [10.432, 6.661, 13.72], [7.689, 8.39, 10.371], [5.508, 2.968, 6.273], [2.44, 5.856, 12.514], [10.183, 0.298, 5.806], [0.75, 9.684, 6.369], [4.953, 0.424, 5.738], [7.884, 6.926, 9.758], [9.308, 1.839, 7.754], [2.158, 4.702, 11.369], [10.253, 10.355, 10.251], [3.237, 3.524, 11.552], [0.666, 5.363, 5.297], [6.073, 1.426, 6.42], [3.725, 6.947, 6.603], [9.153, 5.271, 6.572], [5.13, 4.514, 8.411], [2.234, 4.944, 9.741], [9.621, 4.503, 10.939], [10.303, 4.247, 6.113], [4.221, 5.457, 6.145], [9.807, 3.411, 9.765], [1.086, 0.036, 9.36], [4.959, 1.739, 12.344], [6.273, 4.63, 9.547], [3.804, 10.355, 8.005], [9.864, 1.475, 12.297], [2.442, 7.147, 5.667], [4.506, 8.368, 6.366], [0.769, 9.697, 8.003], [0.193, 8.203, 5.904], [6.782, 9.636, 10.959], [1.25, 9.0, 16.819], [7.91, 7.113, 8.067], [4.909, 0.551, 8.954], [9.142, 6.023, 10.377], [7.689, 4.542, 8.637], [4.259, 1.787, 9.759], [3.37, 6.848, 8.199], [1.62, 8.344, 12.451], [6.5, 6.117, 10.224], [5.94, 4.398, 14.744], [0.86, 6.685, 22.264], [0.852, 2.683, 20.696], [0.86, 5.208, 20.88], [4.358, 1.431, 22.276], [9.166, 9.934, 18.333], [10.255, 10.375, 16.759], [2.61, 5.534, 22.696], [2.154, 1.607, 19.02], [6.662, 1.247, 17.624], [2.015, 7.188, 18.414], [6.108, 4.094, 21.17], [6.11, 0.283, 22.703], [0.856, 1.428, 22.276], [7.856, 10.461, 20.882], [3.966, 8.596, 17.317], [10.008, 1.423, 15.465], [2.448, 9.87, 18.998], [1.976, 7.135, 14.871], [5.228, 7.072, 16.548], [7.747, 2.497, 18.552], [7.858, 6.684, 22.267], [4.355, 7.932, 20.689], [0.858, 10.463, 20.875], [0.211, 7.139, 15.809], [2.607, 2.725, 22.651], [7.853, 2.684, 20.691], [9.485, 8.898, 15.52], [8.006, 9.128, 14.002], [6.111, 7.974, 22.644], [7.857, 1.432, 22.274], [4.359, 10.459, 20.887], [2.608, 4.092, 21.174], [9.56, 4.463, 19.099], [8.67, 3.382, 17.025], [0.65, 1.535, 17.786], [10.018, 3.845, 14.566], [6.108, 9.346, 21.172], [9.607, 9.349, 21.161], [5.169, 10.455, 17.339], [0.203, 3.279, 16.316], [8.93, 6.126, 15.862], [4.359, 6.679, 22.271], [2.602, 7.977, 22.641], [9.6, 2.728, 22.652], [7.854, 7.934, 20.682], [0.482, 6.001, 18.846], [2.5, 3.647, 18.939], [9.609, 5.539, 22.694], [4.357, 5.208, 20.881], [7.184, 3.41, 14.274], [9.608, 7.979, 22.631], [3.69, 3.653, 17.11], [4.355, 2.68, 20.691], [2.607, 9.345, 21.167], [6.129, 9.472, 19.094], [2.145, 3.253, 16.08], [3.776, 1.549, 17.88], [6.693, 6.735, 18.068], [7.639, 8.526, 18.317], [9.609, 0.284, 22.692], [6.108, 5.532, 22.695], [9.386, 7.04, 18.276], [4.03, 5.573, 17.002], [8.078, 5.375, 17.549], [2.604, 0.282, 22.695], [6.647, 8.894, 16.605], [7.858, 5.211, 20.879], [0.86, 7.933, 20.678], [6.105, 2.725, 22.645], [9.606, 4.096, 21.175], [6.604, 4.014, 18.719], [6.516, 5.398, 15.898], [4.792, 0.228, 15.509], [7.657, 0.652, 14.193], [5.675, 1.512, 14.227], [4.922, 3.308, 15.415], [3.996, 7.993, 11.504], [8.937, 2.29, 13.802], [9.29, 9.433, 12.608], [0.595, 5.34, 16.967], [8.607, 5.5, 13.816], [5.368, 7.256, 12.887], [5.49, 5.252, 13.455]]}, "structure_after_r2SCAN": {"cell_angstrom": [10.5, 10.5, 28.0], "elements": "O Si O O O Si Si Si Si O O Si O O Si O O Si O O O Si O O O O O Si Si Si O O O O O Si O Si O Si O O O Si Si O O O Si Si O O Si O Si O O O O O O Si O O Si O O O O O O Si Hf O O Hf O Hf O Hf O O Hf O Hf O O O O O Hf Hf Hf O O Hf O O O Hf O Hf O Hf O O O O Hf Hf Hf Hf O Hf O O O Hf O O O O O Hf O Hf O O O O Hf O O O O Hf O O O O O Hf O O O O Yb O O Zr O O Yb Zr O", "tags": "00010110100001111010110111100011010001011100000110011110100001100101011122221121112222111111222122112222111122111222211221212211111221112122221111111111111", "positions_angstrom": [[9.705, 2.914, 5.379], [5.353, 4.503, 6.79], [2.316, 9.972, 5.904], [5.82, 3.647, 10.713], [0.91, 6.389, 7.72], [1.577, 7.118, 13.239], [2.474, 9.027, 17.5], [0.956, 6.766, 6.121], [2.532, 8.485, 10.938], [6.154, 0.969, 7.986], [7.594, 1.298, 5.817], [10.492, 2.656, 8.53], [0.578, 3.699, 7.434], [6.296, 9.395, 12.449], [4.539, 2.675, 11.112], [1.683, 7.424, 10.026], [2.347, 9.95, 10.219], [9.18, 1.547, 6.156], [5.557, 9.992, 9.979], [6.654, 5.392, 6.411], [0.554, 4.572, 11.629], [9.381, 0.169, 11.532], [1.204, 1.643, 8.908], [7.863, 0.444, 10.946], [4.778, 7.795, 14.435], [7.4, 7.397, 13.383], [8.564, 4.114, 12.005], [7.882, 5.614, 7.416], [3.874, 9.891, 6.441], [2.011, 6.292, 8.905], [10.457, 6.847, 13.539], [7.663, 8.41, 10.398], [5.508, 2.968, 6.273], [2.435, 5.932, 12.478], [10.183, 0.298, 5.806], [0.75, 9.684, 6.369], [4.953, 0.424, 5.738], [7.873, 6.97, 9.746], [9.308, 1.839, 7.754], [2.145, 4.736, 11.378], [10.306, 10.288, 10.287], [3.217, 3.551, 11.567], [0.666, 5.363, 5.297], [6.073, 1.426, 6.42], [3.725, 6.947, 6.603], [9.153, 5.271, 6.572], [5.13, 4.514, 8.411], [2.23, 4.954, 9.748], [9.622, 4.546, 10.866], [10.303, 4.247, 6.113], [4.221, 5.457, 6.145], [9.819, 3.45, 9.727], [1.089, 0.042, 9.349], [4.949, 1.783, 12.352], [6.272, 4.636, 9.547], [3.804, 10.355, 8.005], [9.88, 1.56, 12.189], [2.442, 7.147, 5.667], [4.506, 8.368, 6.366], [0.769, 9.697, 8.003], [0.193, 8.203, 5.904], [6.81, 9.719, 10.928], [1.385, 9.555, 16.405], [7.91, 7.113, 8.067], [4.909, 0.551, 8.954], [9.142, 6.085, 10.382], [7.689, 4.542, 8.637], [4.261, 1.796, 9.761], [3.37, 6.848, 8.199], [1.746, 8.475, 12.378], [6.502, 6.133, 10.21], [5.918, 4.603, 14.558], [0.868, 7.096, 21.868], [0.86, 3.094, 20.3], [0.868, 5.62, 20.484], [4.366, 1.842, 21.88], [9.24, 10.237, 18.137], [10.262, 10.678, 16.476], [2.618, 5.946, 22.3], [1.996, 2.032, 18.746], [6.468, 1.582, 17.262], [1.866, 7.618, 17.944], [6.116, 4.506, 20.774], [6.118, 0.694, 22.306], [0.865, 1.839, 21.88], [7.864, 10.873, 20.486], [4.032, 8.865, 17.099], [9.963, 1.686, 15.225], [2.566, 10.29, 18.598], [1.936, 7.33, 14.801], [5.207, 7.327, 16.291], [7.61, 2.767, 18.211], [7.867, 7.095, 21.871], [4.363, 8.343, 20.292], [0.866, 10.874, 20.478], [0.108, 7.379, 15.595], [2.615, 3.136, 22.254], [7.862, 3.096, 20.294], [9.46, 9.133, 15.442], [7.795, 9.292, 14.035], [6.119, 8.385, 22.248], [7.866, 1.844, 21.878], [4.367, 10.87, 20.491], [2.616, 4.504, 20.778], [9.546, 4.862, 18.761], [8.616, 3.646, 16.793], [0.541, 1.911, 17.538], [9.924, 4.051, 14.292], [6.116, 9.757, 20.776], [9.615, 9.76, 20.764], [4.862, 10.894, 17.358], [0.13, 3.554, 16.013], [8.883, 6.303, 15.553], [4.367, 7.09, 21.875], [2.61, 8.388, 22.245], [9.609, 3.14, 22.256], [7.862, 8.345, 20.285], [0.506, 6.289, 18.461], [2.373, 4.1, 18.613], [9.617, 5.951, 22.298], [4.366, 5.619, 20.485], [7.115, 3.563, 14.163], [9.617, 8.391, 22.235], [3.567, 4.019, 16.789], [4.363, 3.092, 20.295], [2.615, 9.756, 20.77], [6.188, 9.816, 18.665], [2.057, 3.531, 15.75], [3.675, 2.058, 17.682], [6.714, 7.082, 17.802], [7.7, 8.853, 17.832], [9.618, 0.696, 22.296], [6.117, 5.944, 22.299], [9.436, 7.359, 17.812], [3.958, 5.918, 16.785], [8.025, 5.659, 17.27], [2.612, 0.694, 22.299], [6.861, 9.01, 16.039], [7.866, 5.623, 20.483], [0.869, 8.345, 20.282], [6.113, 3.137, 22.249], [9.614, 4.508, 20.779], [6.555, 4.344, 18.438], [6.452, 5.625, 15.715], [4.594, 0.451, 15.516], [7.565, 0.842, 14.083], [5.602, 1.688, 14.258], [4.824, 3.583, 15.22], [4.04, 7.992, 11.267], [8.84, 2.454, 13.57], [9.224, 9.547, 12.687], [0.568, 5.564, 16.651], [8.646, 5.708, 13.519], [5.385, 7.366, 12.675], [5.492, 5.394, 13.23]]}, "run_times": ["melt and quench of 2 cells with the learned potential PET-MAD, 64 runs (155 atoms): 2,494 to 3,785 s each on 4 vCPUs (AMD EPYC, Intel Xeon).", "r²SCAN relaxation in VASP, 128 runs (155 atoms): 905 to 5,719 s each on 16 vCPUs (AMD EPYC, Intel Xeon).", "HSE06 single point in VASP, 4 runs (155 atoms): 1,157 to 1,692 s each on 16 vCPUs (AMD EPYC, Intel Xeon)."]}